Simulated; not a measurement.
{"formula": "Ca6Ge2O", "space_group": "Fm-3m", "property": "band gap", "method": {"name": "HSE06, without phonons or spin–orbit coupling, but for the values that name the coupling", "program": "dft"}, "notes": ["HSE06's band edges were sought on its k-mesh, at points where the ground state's bands lie at or near their edges, and where its own levels pointed to a narrower gap. So a place that symmetry doesn't fix is usually taken from those bands, and is only rough.", "Coordinates of k are in the reciprocal axes of the conventional cell."], "values": {"band_gap_eV": 0.78, "gap_type": "indirect", "valence_top_at": "near k = (0.12, 0.13, 0.12)", "conduction_bottom_at": "Γ", "least_direct_gap_eV": 0.83, "least_direct_gap_at": "Γ", "band_gap_with_spin_orbit_eV": 0.78}, "structure": {"cell": {"a": 9.562}, "sites": [["Ca", "24e", 0.2461, 0, 0], ["Ge", "8c", 0.25, 0.25, 0.25], ["O", "4a", 0, 0, 0]], "relaxed_in": "r²SCAN", "starting_structure": "a calculated one from the Materials Project"}, "ground_state": {"method": "r²SCAN", "program": "dft", "energy_above_hull_meV_per_atom": 90, "band_gap_eV": 0.54, "magnetic_order": "none"}, "notes_on_the_results": {"notes": ["At their nearest, the two edges' k-points lie 0.14 Å⁻¹ apart.", "Spin–orbit coupling doesn't change the gap in r²SCAN on this structure, and so is taken not to change HSE06's.", "The remaining notes are on the crystal's structure and ground state.", "Another structure of this formula, one from Alexandria in space group P2_1/c, lies 25 meV per atom below the crystal."], "on_the_method": {"known_error": "In our tests on 27 semiconductors to which it gave under 1 eV, HSE06 missed the measured gap by 0.2 eV on average."}}, "run_times": {"this_property": ["HSE06 single point with band energies (9 atoms, 4×4×4 k-mesh, bands at 1 k-point): 22 s on 16 vCPUs (AMD EPYC).", "r²SCAN+SOC single point with band energies (9 atoms, 4×4×4 k-mesh, with a search for the band edges over many further k-points): 9 s on 16 vCPUs (AMD EPYC).", "Together these used 8.3 vCPU-minutes.", "Of these, the runs added for a study of the band edges with spin–orbit coupling (methods run: r²SCAN+SOC) used 2.4 vCPU-minutes.", "A calculation may also rest on runs that weren't added for it."]}}